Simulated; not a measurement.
{"formula": "Ca2Mg5Au3", "space_group": "Cmc2_1", "property": "orbital make-up of the electronic states", "method": {"name": "r²SCAN, with Löwdin's projections of the states", "program": "our DFT code", "known_error": "In our tests on 61 crystals, our DFT code and VASP agreed within 0.05 eV on a centre and 1 point on a share nine times in ten, but another choice of orbitals often changes a share by 10 to 60% of itself, and typically moves a centre by 0.1 eV, or by 0.3 for an early metal's d and 0.7 for a metal's p."}, "notes": ["Our DFT code projects the states on free atoms' orbitals, made orthogonal by Löwdin's method, and our own script averages over energy, so counts and shares are approximate.", "A shell's centre is the mean energy of the middle 80% of its filled states, over all its element's atoms, and its marks are the means around their 10% and 90% points. Its count includes its share of the bonds, so a formally empty shell has one too.", "Energies are from the Fermi level, and states are counted down to −12 eV. A shell may have gaps between its marks, so its centre is a mean and needn't be a level. Weight in a distant band can pull a mark far out, and the centre too.", "Densities of states are of both spins, and are converged to about 5%, except beside narrow peaks and in dips. Those at the Fermi level are averaged over about 0.1 eV, so beside a steep edge they take in its tail.", "The empty d shell of Ca is projected on for the shares, and not for the counts.", "The d shell of Ca is wide enough to take in part of the neighbours' states, so its weight at the Fermi level can be too high.", "These states are calculated without spin–orbit coupling, which would split Au 5d."], "caution": "Some of these results are doubtful; see the notes after them.", "structure": {"cell": {"a": 4.429, "b": 27.092, "c": 7.494}, "sites": [["Ca", "4a", 0, 0.0261, 0], ["Ca", "4a", 0, 0.3238, 0.0821], ["Mg", "4a", 0, 0.096, 0.3839], ["Mg", "4a", 0, 0.2081, 0.8864], ["Mg", "4a", 0, 0.2098, 0.2776], ["Mg", "4a", 0, 0.3692, 0.5508], ["Mg", "4a", 0, 0.4445, 0.1693], ["Au", "4a", 0, 0.1132, 0.7577], ["Au", "4a", 0, 0.2645, 0.5821], ["Au", "4a", 0, 0.4571, 0.7909]], "relaxed_in": "r²SCAN", "starting_structure": "a calculated one from the Alexandria database"}, "values": {"filled_shells": {"Au 5d": {"electrons_per_atom": 9.8, "centre_eV": -5.07, "lower_mark_eV": -5.5, "upper_mark_eV": -4.7}}, "states_at_the_fermi_level_per_eV_per_atom": 0.45, "mean_states_per_eV_per_atom_in_ranges_from_the_fermi_level": {"−1.5 to 0 eV": 0.36, "−0.3 to 0 eV": 0.42, "0 to 0.3 eV": 0.46, "0 to 1.5 eV": 0.48}, "shares_at_the_fermi_level_percent": {"Ca 3d": 26, "Au 5d": 3, "the rest": 72}, "states_at_the_fermi_level_per_eV_per_atom_of_its_element": {"Ca 3d": 0.58, "Au 5d": 0.041}}, "ground_state": {"method": "r²SCAN", "program": "our DFT code", "energy_above_hull_meV_per_atom": 34, "magnetic_order": "none"}, "notes_on_the_results": {"notes": ["Within 1.5 eV of the Fermi level the density of states, per eV and atom and averaged over about 0.1 eV, is highest (0.55) at +0.90 eV. Within 1.5 eV of the Fermi level it is lowest (0.28) at −1.40 eV.", "The rest of the states lies in shells that aren't named, such as most elements' outer s, or in no orbital, as between the atoms. At the Fermi level it is so large that the named shells are a poor description. Most metals' empty p shells aren't projected on, so their neighbours' counts and shares take in part of that weight."]}, "run_times": {"this_property": ["Our DFT code, r²SCAN single point with density of states, 2 runs (20 atoms, 320 k-points, 2,025-point k-mesh for the density of states): 3.5 to 4.5 min each on 16 vCPUs (AMD EPYC).", "Of these, the runs added for the analysis of the shells (methods run: r²SCAN) used 72 vCPU-minutes.", "Of these, the runs added for the analysis of the Fermi level (methods run: r²SCAN) used 56 vCPU-minutes.", "A calculation may also rest on runs that weren't added for it."]}}